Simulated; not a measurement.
{"subject": "A step of wet etching: the Si–Si bond of Si(OH)₃–Si(GeH₃)₃, attacked in water by HO₂⁻, as an oxidant, with 3 further water molecules", "context": "The cluster is a free molecule that stands for one site of SiGe, with no lattice to hold it. The etchant is met in the SC-1 clean. Clusters and etchants are crossed systematically, so this needn't be a workable etch, and one step's rate isn't a film's etch rate.", "cluster_smiles": "O[Si:1](O)(O)[Si:2]([GeH3])([GeH3])[GeH3]", "etchant_smiles": "[O-:3][OH:4]", "numbered_atoms": "1 is the centre, 2 leaves it, and 3 or an atom like it attacks, and parts from 4. Protons on N, O, S and halogens are free to move, so the names are of the starting forms.", "total_charge": -1, "method": {"search": "A learned potential (OrbMol-v2), with a correction for the solvent that we fitted to DFT, searched at random for the complexes, intermediates and saddles, with protons passing directly or by way of the other molecules. It kept only paths on which the named etchant breaks the named bond, though a water may bind the centre too, and which leave the cluster's other bonds whole. So an attack by another of the molecules, on another bond or on a capping group may be faster. Most of that search ran on a quicker network that we taught to copy the potential, which then refined the lowest. All structures are closed shells, so no path by way of radicals, or of the solid's own electrons and holes, was searched.", "structures_and_vibrations": "B3LYP-D4 in PySCF, in a C-PCM continuum of water with SMD's radii (but at least 2 Å for metals), then converged the lowest candidates, followed each saddle downhill to both its ends by relaxations in short steps, and gave the vibrations, by differences of its forces. Its basis is def2-SVP on H to F, and def2-TZVP on heavier atoms without the main groups' f functions, with diffuse functions on N, chalcogens and halogens. Every structure, vibration and energy here is from DFT or beyond. ", "energies": "Final energies are single points by PySCF, in the def2-TZVPD basis with density fitting, in SMD's continuum of water at 25 °C, with SMD18's radii for Br and I and at least 2 Å for each metal. Elements past Kr have def2's scalar-relativistic core potentials, and there is no other relativity, no spin–orbit coupling and no counterpoise correction. The second continuum is C-PCM, with 1.2 times the van der Waals radii (1.32 Å for H, and at least 2.4 Å for metals) and no surface tensions. The values in a vacuum are on the same structures. There most ions with two or more negative charges don't bind their last electrons, which only the basis holds in.", "charges_and_bond_orders": "Charges, Wiberg's bond orders (both in intrinsic atomic orbitals) and frontier levels are ωB97M-V's in SMD. Atoms are numbered by their lines in that point's own structure, and angles are in degrees.", "free_energies": "A free energy adds to each method's energy the zero-point and thermal terms of a rigid rotor and harmonic oscillator, with Grimme's free-rotor entropy for soft modes, at 1 mol/L. Each state is the lowest arrangement that was found for it, with no symmetry number or entropy of conformers, so values are for one bond. Changes of conformer and of hydrogen bonds, the moves of protons away from an intermediate's centre or within the reactants' and products' complexes, and a metal's uptake of water are all taken to be fast.", "barriers_and_rates": "The barrier is the largest rise in free energy along the path, from the separate reactants, their complex, or any intermediate that is reached before that rise's top. B3LYP-D4, with estimated thermal terms, judges which minima off the path are so reached. But where such a minimum seemed deep enough to raise the barrier, and its way in lay within about 30 kJ/mol of that top, ωB97M-V at 25 °C settles it for all methods. Every method's barrier is along the path that is lowest by ωB97M-V, which needn't be its own lowest. Rates are Eyring's, with no tunnelling or recrossing. The continuum is that of pure water at 25 °C at every temperature, which is a rough stand-in for a hot or concentrated bath, and its own entropy is counted in the energy. Bringing molecules together costs a gas's entropy here, so a barrier from the separate reactants probably grows too fast with temperature, by roughly 15 kJ/mol in 100 K, and these rates give no reliable activation energy."}, "known_errors": "These calculations missed their check against measurements, in every method. On 31 measured rates of molecules in water, ωB97M-V's barriers are 13 kJ/mol (17%) off on average, which is over a hundredfold in rate. It orders 49 of 53 clearly different pairs of molecules' rates rightly, but its differences are about as far off as the measured ones are large. Against 19 etch rates of Si, Ge and their compounds, each taken as one site's barrier, it's 27 kJ/mol (30%) off, and orders only 16 of 21 clear pairs rightly, so it doesn't predict selectivities. Its 22 activation energies are 30 kJ/mol (51%) too low on average. No molecule tested an oxidation, fluoride's attack on Si, or any bond of Si or Ge but Si–O, and nothing tested HfO₂, ZrO₂, a low-k film or any III–V compound but AlN. For Si–Si and Si–H bonds, ωB97M-V's barriers are 4 kJ/mol (5%) off on average against five etch rates of silicon, in baths with no oxidant. In our oxidations by peroxides, ωB97M-V is on average 14 kJ/mol (about 12% of the barrier) above CCSD(T) at 100 highest saddles whose O–O is over 1.7 Å, by up to 49, but on average level with it at 292 shorter ones. So a barrier with a long O–O is probably too high, and its choice between two mechanisms with unlike O–O lengths is unreliable. The products' complex is the lowest oxidised form that was found, which may lie further steps beyond the last saddle. In our own tests, three new searches in place of the one, with an earlier and less thorough way of following them up, moved 102 barriers by 4 kJ/mol (6%) on average, 13 of them by over 10, and by at most 26. Converging and vibrating the structures again in a triple-zeta basis on every atom moved 21 smaller cases' barriers by 1.2 kJ/mol (1.4%) on average, and by at most 4. The forces leave out the grid's response. Adding it, on a finer grid, moved 34 structures' free energies by 0.3 kJ/mol on average (0.4% of a typical barrier), and by at most 3.", "separate_reactants": {"about": "The zero of every level is the cluster alone at 1 mol/L, and the etchant together with its waters at 1 mol/L, each in the continuum. The etchant's waters are arranged as in a further search, for forms with fewer hydrogen bonds, whose softer vibrations lower the free energy. ", "cluster": {"centre": "Si2", "centre's_charge": 1.58, "centre's_neighbours": [{"atoms": "Si2–Si5", "group": "Si(Ge)(Ge)(Ge), which leaves", "length_ang": 2.329, "bond_order": 0.88, "charge": -0.16}, {"atoms": "Si2–O1", "group": "OH", "length_ang": 1.65, "bond_order": 0.76, "charge": -0.91, "hydrogen_bonds_accepted": 0, "angle_from_the_leaving_atom": 106}, {"atoms": "Si2–O3", "group": "OH", "length_ang": 1.651, "bond_order": 0.74, "charge": -0.91, "hydrogen_bonds_accepted": 0, "angle_from_the_leaving_atom": 114}, {"atoms": "Si2–O4", "group": "OH", "length_ang": 1.651, "bond_order": 0.74, "charge": -0.91, "hydrogen_bonds_accepted": 0, "angle_from_the_leaving_atom": 113}], "highest_filled_eV": -9.488, "lowest_empty_eV": 0.775}, "etchant_with_its_waters": {"molecules": "HO₂⁻ + 3 H₂O", "highest_filled_eV": -8.871, "imaginary_modes_counted_as_real_per_cm": ["54i"]}}, "mechanism": "oxidation in several steps", "lowest_path_found": [{"point": "the reactants' complex", "molecules": "Ge₃Si₂H₁₁O₃⁻ + H₂O₂ + 3 H₂O", "free_energy_at_25_C_kJ_per_mol": {"ωB97M-V": -4.8, "PBE0-D3(BJ)": -9.8, "r²SCAN-D4": -11.9, "LC-ωPBE-D3(BJ)": -1.9, "ωB97M-V in C-PCM": -2.3}, "energy_without_thermal_terms_by_ωB97M-V_kJ_per_mol": -92.3, "centre": "Si2", "centre's_charge": 1.57, "centre's_neighbours": [{"atoms": "Si2–Si5", "group": "Si(Ge)(Ge)(Ge), which leaves", "length_ang": 2.348, "bond_order": 0.83, "charge": -0.18}, {"atoms": "Si2–O1", "group": "OH", "length_ang": 1.669, "bond_order": 0.7, "charge": -0.92, "hydrogen_bonds_accepted": 0, "angle_from_the_leaving_atom": 107}, {"atoms": "Si2–O3", "group": "OH", "length_ang": 1.664, "bond_order": 0.72, "charge": -0.94, "hydrogen_bonds_accepted": 0, "angle_from_the_leaving_atom": 108}, {"atoms": "Si2–O4", "group": "O", "length_ang": 1.6, "bond_order": 0.92, "charge": -1.03, "hydrogen_bonds_accepted": 3, "angle_from_the_leaving_atom": 113}]}, {"point": "saddle 1", "what": "Between the two ends of its descents, Si2–O10 forms.", "unstable_mode_per_cm": "125i", "that_mode_mostly_changes": ["Si2–O10"], "free_energy_at_25_C_kJ_per_mol": {"ωB97M-V": 32.9, "PBE0-D3(BJ)": 38.0, "r²SCAN-D4": 32.3, "LC-ωPBE-D3(BJ)": 42.6, "ωB97M-V in C-PCM": 27.8}, "energy_without_thermal_terms_by_ωB97M-V_kJ_per_mol": -54.9, "centre": "Si2", "centre's_charge": 1.55, "centre's_neighbours": [{"atoms": "Si2–Si5", "group": "Si(Ge)(Ge)(Ge), which leaves", "length_ang": 2.329, "bond_order": 0.86, "charge": -0.1}, {"atoms": "Si2–O1", "group": "OH", "length_ang": 1.67, "bond_order": 0.71, "charge": -0.9, "hydrogen_bonds_accepted": 1, "angle_from_the_leaving_atom": 118}, {"atoms": "Si2–O3", "group": "OH", "length_ang": 1.699, "bond_order": 0.65, "charge": -0.9, "hydrogen_bonds_accepted": 1, "angle_from_the_leaving_atom": 100}, {"atoms": "Si2–O4", "group": "OH", "length_ang": 1.657, "bond_order": 0.75, "charge": -0.92, "hydrogen_bonds_accepted": 0, "angle_from_the_leaving_atom": 119}, {"atoms": "Si2–O10", "group": "O(O)", "length_ang": 2.364, "bond_order": 0.21, "charge": -0.58, "hydrogen_bonds_accepted": 1, "angle_from_the_leaving_atom": 75}]}, {"point": "intermediate 1", "what": "an adduct", "molecules": "Ge₃Si₂H₁₃O₅⁻ + 3 H₂O", "free_energy_at_25_C_kJ_per_mol": {"ωB97M-V": 9.6, "PBE0-D3(BJ)": 17.5, "r²SCAN-D4": 8.5, "LC-ωPBE-D3(BJ)": 22.8, "ωB97M-V in C-PCM": 5.0}, "energy_without_thermal_terms_by_ωB97M-V_kJ_per_mol": -81.9, "centre": "Si2", "centre's_charge": 1.56, "centre's_neighbours": [{"atoms": "Si2–Si5", "group": "Si(Ge)(Ge)(Ge), which leaves", "length_ang": 2.386, "bond_order": 0.78, "charge": -0.13}, {"atoms": "Si2–O1", "group": "OH", "length_ang": 1.759, "bond_order": 0.57, "charge": -0.9, "hydrogen_bonds_accepted": 1, "angle_from_the_leaving_atom": 89}, {"atoms": "Si2–O3", "group": "OH", "length_ang": 1.701, "bond_order": 0.66, "charge": -0.88, "hydrogen_bonds_accepted": 1, "angle_from_the_leaving_atom": 118}, {"atoms": "Si2–O4", "group": "OH", "length_ang": 1.687, "bond_order": 0.7, "charge": -0.92, "hydrogen_bonds_accepted": 0, "angle_from_the_leaving_atom": 128}, {"atoms": "Si2–O9", "group": "O(O)", "length_ang": 1.829, "bond_order": 0.5, "charge": -0.54, "hydrogen_bonds_accepted": 1, "angle_from_the_leaving_atom": 82}]}, {"point": "saddle 2", "what": "Between the two ends of its descents, Si5–O9 forms, Si2–Si5 breaks, O9–O10 breaks, H16 moves from O4 to O11 and H27 moves from O11 to O10.", "unstable_mode_per_cm": "448i", "that_mode_mostly_changes": ["O9–O10", "Si5–O9"], "free_energy_at_25_C_kJ_per_mol": {"ωB97M-V": 37.0, "PBE0-D3(BJ)": 32.1, "r²SCAN-D4": -0.7, "LC-ωPBE-D3(BJ)": 68.3, "ωB97M-V in C-PCM": 31.2}, "energy_without_thermal_terms_by_ωB97M-V_kJ_per_mol": -48.5, "centre": "Si2", "centre's_charge": 1.66, "centre's_neighbours": [{"atoms": "Si2–Si5", "group": "Si(Ge)(Ge)(Ge), which leaves", "length_ang": 2.47, "bond_order": 0.58, "charge": -0.08}, {"atoms": "Si2–O1", "group": "OH", "length_ang": 1.694, "bond_order": 0.66, "charge": -0.88, "hydrogen_bonds_accepted": 1, "angle_from_the_leaving_atom": 123}, {"atoms": "Si2–O3", "group": "OH", "length_ang": 1.723, "bond_order": 0.6, "charge": -0.94, "hydrogen_bonds_accepted": 0, "angle_from_the_leaving_atom": 91}, {"atoms": "Si2–O4", "group": "OH", "length_ang": 1.673, "bond_order": 0.72, "charge": -0.94, "hydrogen_bonds_accepted": 0, "angle_from_the_leaving_atom": 121}, {"atoms": "Si2–O9", "group": "O(O)", "length_ang": 1.733, "bond_order": 0.6, "charge": -0.6, "hydrogen_bonds_accepted": 0, "angle_from_the_leaving_atom": 69}], "other_changing_bonds": [{"atoms": "Si5–O9", "length_ang": 2.453, "bond_order": 0.19}, {"atoms": "O9–O10", "length_ang": 1.658, "bond_order": 0.76}]}, {"point": "the products' complex", "molecules": "Ge₃Si₂H₁₁O₄⁻ + 4 H₂O", "free_energy_at_25_C_kJ_per_mol": {"ωB97M-V": -512.9, "PBE0-D3(BJ)": -493.8, "r²SCAN-D4": -508.8, "LC-ωPBE-D3(BJ)": -497.5, "ωB97M-V in C-PCM": -517.1}, "energy_without_thermal_terms_by_ωB97M-V_kJ_per_mol": -598.7, "centre": "Si2", "centre's_charge": 1.86, "centre's_neighbours": [{"atoms": "Si2–Si5", "group": "Si(Ge)(Ge)(Ge)(O), which leaves", "length_ang": 3.144, "bond_order": 0, "charge": 0.65}, {"atoms": "Si2–O1", "group": "OH", "length_ang": 1.65, "bond_order": 0.73, "charge": -0.95, "hydrogen_bonds_accepted": 0}, {"atoms": "Si2–O3", "group": "OH", "length_ang": 1.65, "bond_order": 0.73, "charge": -0.95, "hydrogen_bonds_accepted": 0}, {"atoms": "Si2–O4", "group": "O", "length_ang": 1.59, "bond_order": 0.94, "charge": -1.08, "hydrogen_bonds_accepted": 2}, {"atoms": "Si2–O9", "group": "O(Si)", "length_ang": 1.664, "bond_order": 0.65, "charge": -1.01, "hydrogen_bonds_accepted": 0}]}], "barrier": {"at_25_C_kJ_per_mol": {"ωB97M-V": 41.8, "PBE0-D3(BJ)": 47.8, "r²SCAN-D4": 44.2, "LC-ωPBE-D3(BJ)": 70.2, "ωB97M-V in C-PCM": 33.6}, "range_over_the_methods_kJ_per_mol": 36.6, "that_range_as_percent_of_ωB97M-V's_barrier": 87, "by_ωB97M-V_it_runs": "from the reactants' complex to saddle 2", "its_parts_by_ωB97M-V_kJ_per_mol": {"energy_in_a_vacuum": 7.8, "the_continuum": 36.0, "zero_point_energy": -4.1, "thermal_enthalpy": -0.8, "minus_T_times_entropy": 2.9}, "the_same_rise_by_the_structures'_B3LYP-D4_kJ_per_mol": 44.9}, "rates": [{"celsius": 25, "barrier_by_ωB97M-V_kJ_per_mol": 41.8, "log10_of_the_rate_per_second_with_1_mol_per_L_of_etchant": {"ωB97M-V": 5.5, "PBE0-D3(BJ)": 4.4, "r²SCAN-D4": 5.0, "LC-ωPBE-D3(BJ)": 0.5, "ωB97M-V in C-PCM": 6.9}, "log10_of_the_dilute_rate_constant_from_the_separate_reactants_by_ωB97M-V_L_per_mol_s": 6.3}, {"celsius": 80, "barrier_by_ωB97M-V_kJ_per_mol": 49.9, "log10_of_the_rate_per_second_with_1_mol_per_L_of_etchant": {"ωB97M-V": 5.5, "PBE0-D3(BJ)": 5.3, "r²SCAN-D4": 6.1, "LC-ωPBE-D3(BJ)": 0.8, "ωB97M-V in C-PCM": 6.3}}], "net_reaction": {"about": "That bond's reaction with the neutral reagent, between separate molecules in the continuum with no explicit water, each at 1 mol/L but for water, which is pure. The path's own products may differ from these, as by taking up water. Against eight measured equilibria, ωB97M-V's net reactions are 28 kJ/mol (109%) too favourable for the four in which HF replaces a borate's OH, and 6 (47%) off on average for the rest.", "smiles": "OO + O[Si](O)(O)[Si]([GeH3])([GeH3])[GeH3] >> O + O[Si](O)(O)O[Si]([GeH3])([GeH3])[GeH3]", "free_energy_at_25_C_kJ_per_mol": {"ωB97M-V": -515.1, "PBE0-D3(BJ)": -489.7, "r²SCAN-D4": -505.1, "LC-ωPBE-D3(BJ)": -503.8, "ωB97M-V in C-PCM": -514.1}, "energy_without_thermal_terms_by_ωB97M-V_kJ_per_mol": -529.7}, "other_saddles_or_held_points": {"about": "These are the structures' own B3LYP-D4 energies, with no thermal terms, above the reactants' complex. None is on the paths above.", "list": [{"between": ["the products' complex", "an intermediate with the bond broken and a new group on the centre"], "is_a_saddle": true, "energy_kJ_per_mol": 44.4, "changing_bonds_ang": ["Si–O 2.70", "O–O 1.59"]}, {"between": ["the products' complex", "an intermediate with the bond broken and a new group on the centre"], "is_a_saddle": true, "energy_kJ_per_mol": 46.7, "changing_bonds_ang": ["Si–O 2.81", "O–O 1.57"]}, {"between": ["an intermediate with the bond broken and a new group on the centre", "an adduct"], "is_a_saddle": true, "energy_kJ_per_mol": 55.0, "changing_bonds_ang": ["Si–Si 2.71"]}, {"between": ["intermediate 1", "an intermediate with the bond broken and a new group on the centre"], "is_a_saddle": true, "energy_kJ_per_mol": 62.1, "changing_bonds_ang": ["Si–Si 2.96"]}, {"between": ["the products' complex", "an intermediate with the bond whole"], "is_a_saddle": true, "energy_kJ_per_mol": 82.9, "changing_bonds_ang": ["Si–Si 2.44", "Si–O 2.41", "O–O 1.64"]}, {"between": ["the reactants' complex", "an adduct"], "is_a_saddle": true, "energy_kJ_per_mol": 84.9, "changing_bonds_ang": ["Si–O 2.25", "O–H 1.28", "O–H 1.16"]}]}, "starts_in_the_search": 7726, "series": ["Si(OH)₃ bound to a larger piece of Si or SiGe, in which what changes is the group that leaves", "Si(OH)₃–Si(GeH₃)₃ with each etchant"], "structures_ang": {"the separate cluster": ["O 0.685 -2.444 1.155", "Si 1.190 -0.873 1.111", "O 2.767 -0.754 0.640", "O 1.292 -0.220 2.624", "Si -0.295 0.252 -0.286", "Ge -2.520 -0.065 0.530", "Ge 0.277 2.573 -0.253", "Ge -0.091 -0.610 -2.506", "H 1.183 -3.085 1.688", "H 3.009 -1.100 -0.233", "H 0.480 -0.151 3.148", "H -2.921 -1.553 0.449", "H -2.626 0.385 2.003", "H -3.529 0.755 -0.300", "H 1.730 2.781 -0.730", "H 0.150 3.146 1.174", "H -0.656 3.377 -1.182", "H -1.044 0.130 -3.468", "H -0.436 -2.113 -2.544", "H 1.353 -0.431 -3.022"], "the reactants' complex": ["O -1.996 -0.724 2.123", "Si -1.315 -0.010 0.776", "O -2.539 0.240 -0.323", "O -0.627 1.367 1.211", "Si 0.198 -1.558 -0.134", "Ge -0.796 -3.732 -0.183", "Ge 0.871 -0.989 -2.358", "Ge 2.158 -1.639 1.231", "O -1.761 3.465 0.167", "O -2.189 2.882 -1.085", "O 0.805 1.313 3.488", "O 1.527 2.170 -0.121", "O 0.151 2.798 -2.367", "H -2.375 -1.610 2.021", "H -2.530 1.143 -0.720", "H -1.325 2.674 0.637", "H -1.300 -4.140 1.220", "H 0.206 -4.809 -0.655", "H -2.008 -3.769 -1.142", "H 2.077 -0.025 -2.355", "H 1.285 -2.245 -3.158", "H -0.274 -0.300 -3.135", "H 3.010 -0.364 1.039", "H 3.056 -2.852 0.896", "H 1.792 -1.728 2.731", "H -1.345 2.876 -1.628", "H 1.209 0.432 3.502", "H 0.267 1.324 2.649", "H 0.749 1.826 0.409", "H 2.146 1.427 -0.172", "H 0.731 2.528 -1.605", "H 0.142 2.030 -2.960"], "saddle 1": ["O 0.699 -1.387 -1.631", "Si 0.949 -0.964 -0.035", "O 0.398 -2.381 0.722", "O 2.531 -1.011 0.456", "Si -0.473 0.608 0.929", "Ge -2.076 1.377 -0.664", "Ge 0.753 2.511 1.702", "Ge -1.674 -0.251 2.816", "O 1.362 1.010 -2.497", "O 1.517 1.096 -1.048", "O 4.037 1.149 -0.542", "O -2.173 -3.276 0.021", "O -1.800 -2.112 -2.528", "H 0.932 -0.646 -2.240", "H 0.937 -3.173 0.574", "H -1.301 -2.975 0.358", "H -3.075 0.267 -1.064", "H -1.404 1.880 -1.963", "H -2.905 2.553 -0.098", "H 2.248 2.184 1.915", "H 0.203 3.016 3.058", "H 0.669 3.693 0.711", "H -2.499 0.858 3.514", "H -2.660 -1.380 2.443", "H -0.708 -0.824 3.881", "H -2.178 -2.930 -0.898", "H 4.187 1.798 0.161", "H 3.138 -0.303 0.148", "H 0.522 1.480 -2.650", "H 3.062 1.264 -0.806", "H -0.900 -1.838 -2.226", "H -2.317 -1.292 -2.520"], "intermediate 1": ["O 0.781 -1.008 -2.159", "Si 0.181 -1.331 -0.537", "O -1.458 -1.406 -0.987", "O 0.948 -2.833 -0.506", "Si 1.065 0.769 0.171", "Ge 1.762 0.856 2.455", "Ge -0.492 2.567 -0.110", "Ge 2.974 1.380 -1.134", "O -0.273 -1.456 1.231", "O -0.790 -2.766 1.656", "O -2.244 0.036 2.425", "O -0.417 0.851 -3.749", "O -3.366 -2.031 0.846", "H 0.843 -1.799 -2.717", "H -1.607 -1.305 -1.938", "H 0.701 -3.347 0.279", "H 2.635 -0.368 2.819", "H 0.574 0.880 3.442", "H 2.614 2.116 2.744", "H 0.044 3.880 0.509", "H -0.780 2.870 -1.600", "H -1.861 2.286 0.552", "H 3.712 2.606 -0.541", "H 4.003 0.227 -1.203", "H 2.593 1.741 -2.587", "H -1.753 -2.689 1.443", "H -1.458 -0.395 2.008", "H -2.288 0.910 2.008", "H 0.026 0.192 -3.156", "H -0.594 1.608 -3.169", "H -3.260 -1.258 1.440", "H -2.815 -1.782 0.064"], "saddle 2": ["O -1.637 -0.406 -2.044", "Si -1.598 -0.171 -0.367", "O -2.355 -1.687 -0.055", "O -2.835 0.779 0.239", "Si 0.339 -0.804 1.028", "Ge 1.231 -2.837 0.131", "Ge -0.521 -1.350 3.199", "Ge 2.215 0.621 1.395", "O -0.351 1.030 -0.447", "O -0.645 2.341 -1.418", "O -2.012 3.507 0.546", "O 0.848 -0.531 -3.195", "O 1.892 1.934 -2.549", "H -2.208 -1.136 -2.324", "H -2.602 -1.840 0.868", "H -2.603 1.721 0.382", "H 1.850 -2.613 -1.272", "H 2.359 -3.425 1.014", "H 0.155 -3.936 -0.026", "H 0.493 -2.126 4.075", "H -1.797 -2.221 3.094", "H -0.912 -0.075 3.983", "H 1.780 2.002 1.939", "H 3.240 0.041 2.402", "H 2.990 0.877 0.079", "H 0.255 2.372 -1.815", "H -1.373 3.246 -0.168", "H -1.475 3.579 1.349", "H 1.305 -1.221 -2.689", "H -0.057 -0.494 -2.797", "H 2.450 1.797 -1.767", "H 1.580 1.026 -2.791"], "the products' complex": ["O -3.002 0.405 0.841", "Si -1.630 0.686 -0.032", "O -1.759 2.291 -0.396", "O -1.426 -0.265 -1.290", "Si 1.236 0.167 1.152", "Ge 1.675 -0.516 3.403", "Ge 1.916 -1.594 -0.325", "Ge 2.540 2.119 0.659", "O -0.370 0.514 1.041", "O -3.242 -2.293 1.362", "O 0.045 3.069 -2.312", "O -0.186 0.590 -3.400", "O -1.774 -2.809 -0.869", "H -3.160 -0.540 1.079", "H -1.112 2.634 -1.059", "H -0.690 0.226 -2.595", "H 1.308 0.594 4.412", "H 3.170 -0.852 3.590", "H 0.856 -1.774 3.771", "H 1.755 -1.232 -1.815", "H 1.136 -2.902 -0.063", "H 3.412 -1.899 -0.076", "H 4.006 1.923 1.107", "H 1.983 3.362 1.388", "H 2.566 2.440 -0.854", "H -2.734 -2.594 0.562", "H -4.138 -2.641 1.238", "H 0.925 3.109 -1.904", "H -0.821 0.578 -4.131", "H 0.029 2.199 -2.792", "H -0.906 -3.169 -0.632", "H -1.604 -1.827 -1.061"]}, "run_times": ["search by a learned potential (OrbMol-v2) plus a model of solvation (32 atoms): 711 s on 32 vCPUs (Intel Xeon).", "convergence of saddles, with the descents to their ends, by B3LYP-D4 in C-PCM water, in PySCF, 9 runs (32 atoms): 1,398 to 3,672 s each on 16 vCPUs (AMD EPYC, Intel Xeon).", "relaxation of the lowest candidates by B3LYP-D4 in C-PCM water, in PySCF, 3 runs (32 atoms): 1,014 to 1,158 s each on 16 vCPUs (AMD EPYC).", "vibrations by B3LYP-D4 in C-PCM water, in PySCF, 5 runs (32 atoms): 1,758 to 2,764 s each on 32 vCPUs (AMD EPYC, Intel Xeon).", "def2-TZVPD single points in PySCF, in four functionals in SMD water, and in ωB97M-V also in C-PCM and a vacuum, 9 runs (32 atoms): 1,136 to 3,193 s each on 8 vCPUs (AMD EPYC, Intel Xeon).", "search by a learned potential (OrbMol-v2) plus a model of solvation, 3 runs (12 to 21 atoms): 279 to 329 s each on 16 vCPUs (AMD EPYC).", "relaxation of the lowest candidates by B3LYP-D4 in C-PCM water, in PySCF, 2 runs (20 to 21 atoms): 371 to 420 s each on 8 vCPUs (AMD EPYC, Intel Xeon).", "vibrations by B3LYP-D4 in C-PCM water, in PySCF, 2 runs (20 to 21 atoms): 606 to 698 s each on 16 vCPUs (AMD EPYC).", "relaxation of the lowest candidates by B3LYP-D4 in C-PCM water, in PySCF, 3 runs (3 to 12 atoms): 17 to 139 s each on 4 vCPUs (AMD EPYC).", "vibrations by B3LYP-D4 in C-PCM water, in PySCF, 3 runs (3 to 12 atoms): 7 to 170 s each on 4 vCPUs (AMD EPYC).", "search by a learned potential (OrbMol-v2) plus a model of solvation, 2 runs (3 to 4 atoms): 10 to 60 s each on 4 vCPUs (AMD EPYC).", "def2-TZVPD single points in PySCF, in four functionals in SMD water, and in ωB97M-V also in C-PCM and a vacuum, 5 runs (3 to 21 atoms): 18 to 752 s each on 4 vCPUs (AMD EPYC, Intel Xeon)."]}